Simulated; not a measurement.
{"fragment": "CH3CHOH", "formula": "C2H5O", "covered_by": "O*, 12 in the cell, or 10.7 a nm²", "face": "Mo(110)", "about": "Part of a network of reactions for the thermal atomic layer deposition of Mo on itself. The slab was cut from the crystal at rev-vdW-DF2's lattice (a = 3.149 Å), and is 6.7 Å thick, with its lowest 50% of atoms held. In rev-vdW-DF2's tests of this slab with Cl, CO and an adatom, a finer k-mesh than the energies' moved an energy of adsorption by up to 0.03 eV (1.5%), a wider cell (where the site was the same) by 0.02 eV (0.8%), and more held layers by 0.02 eV (0.9%), where the percentages are of those energies' mean size. ", "method": "Plane-wave PAW DFT in our DFT code. rev-vdW-DF2 made the structures and vibrations, from starts that learned potentials proposed, and r²SCAN+rVV10, optB88-vdW and RPBE are single points on those structures. optB88-vdW is close kin to rev-vdW-DF2, so their agreement shows little. RPBE has no dispersion, so it binds large fragments too weakly, to the slab and to each other. A star marks what is adsorbed. Energies are electronic, with no zero-point energy unless they say so. PET-MAD ran with D3 dispersion. The slab is Mo64, with its lowest 32 atoms held, in a cell of 1.12 nm² by 25 Å, with a dipole correction. Its k-mesh is 2×2 shifted for structures and 3×3 for energies, which are extrapolated from a Gaussian smearing of 0.2 eV. Each energy had a search for lower electronic states. rev-vdW-DF2's also tested for a magnet, and the other methods have spin only where it found one. In a bond or a structure the slab's atoms are marked (s) and the layer's (l), and z is from the slab's highest atom under the layer alone. Atoms count as bonded within 1.22 times the sum of their covalent radii plus 0.1 Å, and hollows of different stacking aren't told apart. Wavenumbers are with the slab held still, so by the reduced mass the stretch of a bond to one of its atoms is too low, by up to about half where that atom is much the lighter. The layer is held still too, so the stretch of a heavy atom's bond to one of its light atoms can be several times too low. The layer's copies are spectators, and whatever the equation names is added to them. Every structure has that same count, which stay whole on the slab but are arranged anew, and its energy is taken against the layer alone, as its own search arranged it, which needn't be the lowest way. What is added can squeeze the spectators into the rest of a small cell, which can cost more than on a wide face at this coverage. Only a metal atom that is added, bare or in a complex, may bond to spectators, and not if one of its ligands is their like. Any other bond to one counts as another species, and so as another step. Whether such a layer would form, or last at a process's temperature, isn't tested here.", "the_layer_alone_in_rev-vdW-DF2": {"copies_by_their_bonds": {"O to 3 Mo": 11, "O to 4 Mo": 1}}, "known_errors": ["Against 9 binding energies of H, O and small molecules on Ru, Rh and Ir, derived from measurements, the mean absolute error was 0.33 eV (29% of the mean size) in rev-vdW-DF2, 0.49 (43%) in r²SCAN+rVV10, 0.33 (29%) in optB88-vdW and 0.29 (25%) in RPBE. In rev-vdW-DF2, all of them were too strong. RPBE's error is mostly that of NH₃ and two alkanes, which it binds too weakly or not at all. In rev-vdW-DF2, 7 differences between them of over 0.2 eV (0.61 on average) were 25% off, and 100% had the right sign. So rev-vdW-DF2 missed our pass mark (0.2 eV and 25%, with differences under 50% off and 85% right in sign). Trends between faces are barely tested. No measured case had a halogen, a precursor or a large ligand, or was on Mo or a compound.", "That check is of clean faces. Among spectators only two values were checked, water's binding among O on Ru and CO's barrier to burning among O on Rh (with 0.44 of a layer, against the measured 0.5), and the mean absolute error was 0.18 eV (20% of the mean size) in rev-vdW-DF2, 0.33 (37%) in r²SCAN+rVV10, 0.18 (21%) in optB88-vdW and 0.27 (30%) in RPBE. These are too few for a pass.", "A lower arrangement may exist. A fragment that is no step's reactant has seldom had such a start.", "Of 161 random states and tops on covered faces, a search twice as long from another seed found one lower by over 0.1 eV for 29 (18%), by 1.12 eV at most, and only a higher one for 25. It found one for 1 of the 2 that had none.", "In 14 random cases with no spin in the narrower cells, VASP's r²SCAN+rVV10 gave the saddles' heights over their two ends within 0.008 eV of this program's on average (1.0% of their mean size), and 0.04 eV at worst."], "search": "The learned potential PET-MAD relaxed 72 starts, and then 32 changes to the lowest. Some were set aside, as it bonded to a spectator (21 starts). Another learned potential relaxed the lowest again. DFT relaxed 5 of the proposed structures.", "reaction": "2 CH4(g) + H2O(g) → CH3CHOH* + 2.5 H2(g)", "its_energy_eV": {"covered": {"rev-vdW-DF2": 1.11, "r²SCAN+rVV10": 1.14, "optB88-vdW": 1.07, "RPBE": 2.43, "range": "1.36 eV, 95% of their mean size (0.07 eV without RPBE)", "signs": "agree"}, "clean": {"rev-vdW-DF2": 0.98, "r²SCAN+rVV10": 1.03, "optB88-vdW": 0.97, "RPBE": 2.14}}, "rise_from_the_clean_face_eV": {"rev-vdW-DF2": 0.13, "r²SCAN+rVV10": 0.1, "optB88-vdW": 0.1, "RPBE": 0.29, "range": "0.19 eV, 123% of their mean size (0.03 eV without RPBE)", "signs": "agree"}, "in_rev-vdW-DF2": {"bonded": "C to 2 Mo; O to 1 Mo", "bonded_on_the_clean_face": "C to 2 Mo; H to 1 Mo; O to 1 Mo", "bonds_to_the_slab_Å": {"C5–Mo(s)": [2.28, 2.67], "O7–Mo(s)": [2.26]}, "own_bonds_Å": {"C1–H2": 1.1, "C1–H3": 1.1, "C1–H4": 1.1, "C1–C5": 1.51, "C5–H6": 1.1, "C5–O7": 1.46, "O7–H8": 0.99}, "bader_charge_e": -0.13, "bader_charges_e": {"C1": 0.01, "H2": 0.05, "H3": 0.05, "H4": 0.02, "C5": 0.09, "H6": 0.08, "O7": -1.04, "H8": 0.6}, "work_function_eV": {"the_layer_alone": 5.94, "with_it": 5.3}, "wavenumbers_cm-1": "94 134 179 226 243 287 370 428 707 788 959 988 1037 1131 1232 1294 1359 1423 1441 2926 2983 3005 3045 3458", "to_the_nearest_spectators_Å": ["H6–O(l) 2.15", "H8–O(l) 2.17", "H8–O(l) 2.29"], "structure_Å": "C1 0.00 0.00 3.05; H2 -0.95 -0.52 2.89; H3 0.81 -0.74 2.99; H4 0.02 0.43 4.07; C5 0.26 1.09 2.05; H6 1.22 1.58 2.26; O7 -0.73 2.17 2.07; H8 -1.58 1.84 2.42; Mo(s) -0.75 1.23 0.01; Mo(s) 1.84 1.32 -0.09; O(l) 2.18 3.06 1.04; O(l) -2.29 0.28 1.09; O(l) -3.13 2.91 1.12"}, "run_times": ["a search for a fragment's layers with the learned potential PET-MAD (89 atoms): 1,288 s on 16 vCPUs (AMD EPYC).", "anneals by molecular dynamics, and relaxations with a learned potential, and not DFT (76 atoms): 125 s on one shared H100.", "relaxations with a learned potential, and not DFT, 2 runs (76 to 84 atoms): 2 s each on one shared H100.", "rev-vdW-DF2 relaxation of a slab in our DFT code, 10 runs (76 to 84 atoms): 40 to 388 s each on 16 vCPUs (AMD EPYC, Intel Xeon).", "rev-vdW-DF2 single point on a slab in our DFT code, with a search for lower electronic states, 5 runs (76 to 84 atoms): 20 to 1,578 s each on 16 vCPUs (AMD EPYC, Intel Xeon).", "a search for a fragment's poses with the learned potential PET-MAD (72 atoms): 450 s on 16 vCPUs (AMD EPYC).", "a search for a fragment's poses among spectators with the learned potential PET-MAD (84 atoms): 266 s on 16 vCPUs (AMD EPYC).", "r²SCAN+rVV10 single point on a slab in our DFT code, with a search for lower electronic states, 2 runs (76 to 84 atoms): 150 to 355 s each on 16 vCPUs (AMD EPYC).", "optB88-vdW single point on a slab in our DFT code, with a search for lower electronic states, 2 runs (76 to 84 atoms): 68 to 81 s each on 16 vCPUs (AMD EPYC).", "RPBE single point on a slab in our DFT code, with a search for lower electronic states, 2 runs (76 to 84 atoms): 35 to 105 s each on 16 vCPUs (AMD EPYC, Intel Xeon).", "rev-vdW-DF2 force constants of an adsorbate by finite differences in our DFT code, 2 runs (84 atoms): 456 to 742 s each on 16 vCPUs (AMD EPYC)."]}